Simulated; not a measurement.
{"formula": "Ti3NiIr2Al3", "space_group": "P-62m", "property": "plasma frequency and Fermi velocity", "method": {"name": "r²SCAN", "program": "The DFT code and BoltzTraP2 26.3.1", "known_error": "In our tests on 28 metals, its plasma frequencies missed the measured ones by 13% in the median and were mostly too high, most of all in the magnets Fe and FeSn, at 1.7 and 2.6 times the measured."}, "notes": ["BoltzTraP2 interpolated the bands from 336 irreducible k-points. The sums over the Fermi surface are at 300 K, without spin–orbit coupling. The plasma frequency is Drude's, unscreened. All electrons are taken to have one mean free path λ, which isn't calculated. Correlations that make electrons heavier are left out."], "values": {"plasma_frequency_eV": 1.39, "rms_fermi_velocity_1e5_m_per_s": 2.53, "resistivity_times_mean_free_path_1e-16_ohm_m2": 65.5, "lowest_plasma_frequency_eV": 0.87, "highest_plasma_frequency_eV": 2.07, "resistivity_times_mean_free_path_along_best_axis_1e-16_ohm_m2": 31.0, "resistivity_times_mean_free_path_along_worst_axis_1e-16_ohm_m2": 147}, "structure": {"cell": {"a": 7.113, "c": 3.019}, "sites": [["Ti", "3f", 0.391, 0, 0], ["Ni", "1a", 0, 0, 0], ["Ir", "2d", "1/3", "2/3", 0.5], ["Al", "3g", 0.7368, 0, 0.5]], "relaxed_in": "r²SCAN", "starting_structure": "a calculated one from the Open Quantum Materials Database"}, "ground_state": {"method": "r²SCAN", "program": "dft", "energy_above_hull_meV_per_atom": 21, "magnetic_order": "none"}, "notes_on_the_results": {"notes": ["The plasma frequency is 0.87 eV in the ab plane and 2.07 along c, with a root mean square of 1.39. On their own k-mesh, these sums have 0.17 states per eV and atom at the Fermi level.", "The resistivity times λ is 147 × 10⁻¹⁶ Ω m² in the ab plane and 31.0 along c, with a harmonic mean of 65.5."]}, "run_times": {"this_property": ["r²SCAN single point with band energies, 2 runs (9 atoms, 468 k-points): 21 s (bands at 64 k-points) and 32 s (bands at 144 k-points) on 4 vCPUs (AMD EPYC).", "r²SCAN single point with band energies, 3 runs (9 atoms, 468 k-points): from 11 s (bands at 336 k-points) to 13 s (bands at 320 k-points) on 16 vCPUs (AMD EPYC), summing to 37 s.", "BoltzTraP2, band interpolation and Boltzmann transport, 3 runs (9 atoms, 4 bands): from 3 s (64 irreducible k-points) to 3 s (336 irreducible k-points) on 4 vCPUs (AMD EPYC), summing to 9 s.", "Together these used 14 vCPU-minutes."]}}